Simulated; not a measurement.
{"property": "charge levels of a point defect", "host": "zinc-blende ZnSe", "formula": "ZnSe", "space_group": "F-43m", "defect": "Li on a site of Zn", "symbol": "Li_Zn", "method": "The defects' values and the gaps are calculated by DFT, and not measured. The main ones are the hybrid HSE06's, with r²SCAN's beside them where those were obtained. The program is the DFT code (and for some runs version 0.2.0), a plane-wave PAW code, at 420 eV, with one mean-value k-point in each supercell. In every functional the cell is held at r²SCAN's lattice, and the host's sites and the distances between them are r²SCAN's. At each charge r²SCAN relaxed many starts in the small cell (sites, bonds made or broken, spins and random moves), and the best of those in the main cell. HSE06 then relaxed the best few at the charges that might be stable, with further starts where a carrier might settle on one atom. Charged cells have Kumagai and Oba's correction (Phys. Rev. B 89, 195205), by our own code, with the static permittivity. Band edges are the perfect crystal's in the same functional, a hybrid's from a coarse mesh plus r²SCAN's change to a fine one, and they aren't shifted to the measured gap. As a check of the size, r²SCAN's lowest structures were relaxed again in the large cell. There is no spin–orbit coupling, dispersion term or vibrational energy. Each run's spin is collinear and fixed. Open shells with no net spin were tried only on dangling bonds in a covalent crystal, or where some moments had turned over by themselves. Holes on separate anions were mostly tried only with parallel spins, so their net spin is undecided.", "known_error": "Against 60 measured levels of pairs, most of them in Si and none a deep one in an oxide, this method's HSE06 missed by 0.09 eV on average and by at most 0.42, so close levels or spins may be in the wrong order, and 14 of the 60 came out metastable or at or beyond a band's edge. Against 18 measured binding energies HSE06 missed by 0.21 eV on average and by at most 0.74, nearly always binding too strongly. Other functionals' values weren't checked against measurements. Levels in wide-gap oxides and nitrides are probably less sure, since they move with the share of exact exchange. The large cell moved about 95% of r²SCAN's levels and bindings by 0.09 eV or less, though it tends to move a layered host's further. Searching 61 defects again, with three times the random moves, found a lower state in HSE06 for 5 of them, by 0.2 to 0.5 eV, and at 7 of 183 stable charges.", "definitions": "Each charge has the lowest sites, shape and spin that were found for it, so a level may join states on unlike sites. Levels are thermodynamic. Stable charges, structures and unlabelled values are HSE06's. A level at or just beyond an edge is of a localised state, and may lie inside the real gap, above all where HSE06's is too narrow. Another functional's values are for the same charges, from its own valence band, and may lie outside its own gap. They're left out where no such state was obtained in it, or its lowest isn't counted. A state isn't counted if a carrier has over 30% of its weight spread on the far half of the atoms, so shallow, hydrogen-like levels are missing, and such a donor or acceptor shows as charged across the gap. Nor is one in which the host breaks down at an extreme charge, by joining its anions with more holes than the parts bring or by further atoms leaving their sites, though most that have a milder charge's shape do count, as do most pairs with v_O at +2. Such states weren't searched in full. A state's energy is its cell's less the perfect cell's, with its electrons exchanged at the valence band's top and no reservoir for its atoms. Its nearest atoms are in Å from its middle. An atom's moment is the spin in its share of the cell, which can be a neighbour's dangling bond's. A small v is a vacancy.", "notes_with_values_in_HSE06_unless_they_name_another_method": [], "band_gap_eV": {"HSE06": 2.42, "r2SCAN": 1.87}, "stable_charges_in_HSE06": [-1], "charge_transition_levels": [], "states": [{"method": "HSE06", "charge": 0, "stable_for_fermi_levels_eV": null, "net_spin_μB": 1, "structure": "One Li lies between the sites, with 4 Se at 2.37 to 2.58 Å and 4 Zn at 2.89 to 2.91 Å. A 4-fold site of Zn is empty, 2.55 Å from the Li. Its largest moments, in μB, are 0.60 on Se.", "energy_eV": {"HSE06": 3116.047}, "of_which_Kumagai_Oba_correction_eV": 0}, {"method": "HSE06", "charge": -1, "stable_for_fermi_levels_eV": [0.0, 2.42], "net_spin_μB": 0, "structure": "One Li lies on a 4-fold site of Zn, with 4 Se at 2.46 Å.", "energy_eV": {"HSE06": 3115.142}, "of_which_Kumagai_Oba_correction_eV": 0.156, "nearest_atoms": ["Li 0.00 0.00 0.00", "Se 1.42 -1.42 -1.42", "Se 1.42 1.42 1.42", "Se -1.42 1.42 -1.42", "Se -1.42 -1.42 1.42"]}], "search": {"charges_tried": [-3, -2, -1, 0, 1], "r2SCAN_relaxations_in_the_small_cell": 264, "r2SCAN_relaxations_in_the_main_cell": 18, "HSE06_relaxations": 6}, "host_crystal": {"lattice": "relaxed in r²SCAN", "primitive_cell_Å": ["2.8330 -2.8330 0.0000", "-2.8330 0.0000 -2.8330", "2.8330 2.8330 0.0000"], "atoms_Å": ["Zn 0.0000 0.0000 0.0000", "Se 1.4165 -1.4165 -1.4165"], "static_permittivity_in_r2SCAN_xx_yy_zz": [9.5, 9.5, 9.5], "supercells": {"small": {"atoms": 64, "nearest_image_Å": 11.3}, "main": {"atoms": 216, "nearest_image_Å": 17.0, "matrix": [[-3, 0, 3], [-3, 0, -3], [-3, -6, -3]], "k_point": [0.23, -0.23, -0.25]}, "large": {"atoms": 440, "nearest_image_Å": 23.7}}}, "run_times": ["search of many r²SCAN relaxations, four at a time, in the small cell, 5 runs (64 atoms): 438 to 2,148 s each on 16 vCPUs (AMD EPYC).", "r²SCAN relaxation, in the main cell: 73 s on 32 vCPUs (AMD EPYC).", "r²SCAN relaxation, in the main cell, 7 runs: 199 to 336 s each on 16 vCPUs (AMD EPYC).", "r²SCAN relaxation, in the main cell, 11 runs: 7 to 16 s each on one H100.", "HSE06 band edges, in the primitive cell (2 atoms): 11 s on 32 vCPUs (AMD EPYC).", "r²SCAN band edges, in the primitive cell, 2 runs (2 atoms): 5 to 31 s each on 32 vCPUs (AMD EPYC).", "HSE06 relaxation, in the main cell, 7 runs: 16 to 3,023 s each on one H100.", "r²SCAN relaxation, in the large cell, 2 runs: 13 to 17 s each on one H100."]}